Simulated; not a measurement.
{"property": "binding of a point defect to a dislocation", "host": "GaP", "host_structure": "zinc-blende", "dislocation": "Lomer edge dislocation", "burgers_vector": "1/2⟨110⟩, 3.86 Å long", "line": "⟨110⟩", "glide_plane": "{001}", "core": "Ga core", "form": "5/7 ring (rings as seen along the line)", "defect": "interstitial F", "series": ["Interstitials at the Lomer edge dislocation (Ga core) in GaP, by defect", "Interstitial F at the dislocations of GaP, by dislocation"], "definition": "The defect's energy in the perfect crystal less that at its best place found at the core, each over the same cell without it, so that a positive value means attraction. The defect is defined by the atoms added and removed, and may take any shape. The main value has the Fermi level at the middle of each method's own gap, and on each side the charge that HSE06 makes stable there, among those found. The cores' own bands keep their filling.", "cell": "A periodic cell of 560 atoms, 15.4 Å long along the line, has two straight dislocations of opposite sign. Each lies 19 Å from the nearest other, and the cell was strained to cancel its mean stress, except along the line. The two cores are chemically unlike, and can carry opposite charges, which shifts each one's electrostatic potential. One dislocation takes the defect.", "method": "Plane-wave PAW DFT in our DFT code, at 0 K, with no vibrations or spin–orbit coupling. Every run has a cutoff of 330 eV (the middle of its fade, and below the program's default for many elements) and Gaussian smearing of 0.01 eV. r²SCAN relaxed the structures, at its own lattice. The values in HSE06 and a dielectric-dependent r²SCAN hybrid (10.7% exact exchange, which is 1/ε∞ in r²SCAN) are single points on those. Each supercell's energy follows our DFT code's search for lower electronic states, magnetic ones included. The reference is a perfect supercell of 576 atoms with the same length along the line. Forces are under 0.02 eV/Å, at the k-point (¼, ¼, ¼). Charged cells have Kumagai and Oba's correction, with r²SCAN's static permittivity (a mean of 11.4), and the two cells are aligned by the potential at the atoms farthest from the cores. A charge counts only where our own test finds its carriers bound to the defect, and not spread through the cell or along a core. A carrier that only a hybrid's own relaxation would trap is missed.", "search": "At the core the learned potential PET-MAD made 93 relaxations, from unlike hollows and other places and from random leaps. At each charge of the main search another learned potential relaxed 73 starts. DFT relaxed 14 structures: the lowest of those, and at other charges its own lowest and some with a bond opened. The perfect crystal was searched likewise, with 12 in DFT.", "known_errors": "This kind of calculation missed its small check against measurements. In Si, r²SCAN binds neutral O 44% and neutral B 90% more strongly than measured, and neutral Au 53% more weakly, though measurements average over sites. A weaker check of sites, mostly against images of nitride alloys, passed with 9 of 10: in eight cases in GaN, AlN and diamond (four from one experiment) r²SCAN puts the solute on the observed side of the core, as its size alone would, and in GaN it picks the dislocation that gathers more Al, but not the one that gathers more Mg. Binding energies in other hosts, and the charge levels, are unchecked. In 15 repeats, a cell with 1.8 times the atoms changed r²SCAN's binding by 0.025 eV (3%) on average, and by up to 0.08 eV (20%) for a charged dopant in GaAs. In 5, a longer line changed it by 0.016 eV (1%) on average. In 29 random cases, two searches from different seeds, one twice as wide and neither with exchanges of atoms, gave main values within 0.05 eV in 25. For a vacancy and an interstitial in SiC they differed by 0.6 and 0.7 eV (19 and 66%). In 6 cases the energy at some charge differed by over 0.1 eV, so the other charges and the levels are less sure. On 67 bindings in 14 semiconductors, r²SCAN in VASP differed by 0.024 eV (2%) on average, and at most by 0.18 eV (43%), for Cu in InP. That leaves out five in which VASP ended in another spin state, and those in which it gave no value. In 58 tests of r²SCAN, PBEsol and RPBE on small cells, these settings gave forces within 0.5% of those at 600 eV with the default cores.", "doubts": ["A charged defect's binding here includes the electrostatic potential of a charged line, which depends on the distance to the other core, and in a real crystal on its screening.", "Some of these results are doubtful; see the notes after them."], "charge": {"at_the_core": 1, "in_the_perfect_crystal": -1}, "binding_energy_eV": {"r²SCAN": 1.62, "HSE06": 1.88, "dielectric-dependent r²SCAN hybrid": 1.78}, "agreement": "All find attraction. They span 0.26 eV, or 15% of their mean size.", "by_charge": {"+3": {"r²SCAN at the core": "2 Ga at 1.91 Å, 0.0 μB, but not stable while the clean core is neutral, so the core itself may hold these carriers", "r²SCAN in the perfect crystal": "leaves holes in a band"}, "+2": {"r²SCAN at the core": "leaves holes in a band", "r²SCAN in the perfect crystal": "not calculated"}, "+1": {"r²SCAN at the core": "2 Ga at 1.92 Å, 0.0 μB", "r²SCAN in the perfect crystal": "1 P + 1 Ga at 1.68–2.00 Å, 0.0 μB", "binding_eV": {"r²SCAN": 3.03, "HSE06": 3.01}}, "0": {"r²SCAN at the core": "4 Ga at 2.20–2.58 Å, 1.0 μB, and metastable, as freeing carriers to a band gains 0.69 eV", "r²SCAN in the perfect crystal": "2 Ga at 1.89–2.36 Å, 1.0 μB, and metastable, as freeing carriers to a band gains 0.55 eV"}, "−1": {"r²SCAN at the core": "4 Ga at 2.15–2.55 Å, 0.0 μB", "r²SCAN in the perfect crystal": "4 Ga + 6 P at 2.26–2.81 Å, 0.0 μB", "binding_eV": {"r²SCAN": 0.51, "HSE06": 0.5}}, "−3": {"r²SCAN at the core": "leaves electrons in a band", "r²SCAN in the perfect crystal": "not calculated"}}, "charge_levels": {"about": "Transitions between the charges that count, in eV above the perfect crystal's valence edge, so with no shallow, hydrogen-like ones. HSE06 has only the charges that r²SCAN makes stable, or nearly so, in or near its gap, at the core or in the crystal. The core's are given only within the window in which the clean core stays neutral, as judged by the clean array's bands and by opening a bond to trap two carriers.", "r²SCAN": {"crystal's_gap": 1.85, "in_the_perfect_crystal": {"+1/−1": 0.22}, "window": [0.34, 1.14], "at_the_core": "none found", "binding_eV_with_the_Fermi_level_at_the_window's_ends": [2.79, 1.19]}, "HSE06": {"crystal's_gap": 2.23, "in_the_perfect_crystal": {"+1/−1": 0.55}, "window": [0.5, 1.59], "at_the_core": "none found", "binding_eV_with_the_Fermi_level_at_the_window's_ends": [3.01, 0.93]}}, "structures_in_r²SCAN": {"about": "Of the main states. Atoms are given in Å from the guest, with z along the line, and at the core y normal to {001}. The crystal's nearest neighbours are 2.36 Å apart. An interstitial's clean site is the six nearest atoms of the clean cell. A Löwdin charge depends on its basis, and suits only a comparison of the two places.", "clean_core": {"period_ang": 3.86, "in_7.71_ang_of_line": {"rings_of_3_4_5_or_7_atoms": {"5": 4, "7": 4}, "atoms_without_their_four_usual_neighbours": {"Ga bonded to 1 Ga and 3 P": 4}}, "shortest_and_longest_bonds_ang": {"Ga–P": [2.27, 2.62], "Ga–Ga": [2.42, 2.42]}, "least_and_greatest_bond_angle_deg": [99, 133]}, "at_the_core": {"ang_from_the_core's_middle": 1.0, "side": "the extra half-plane's (compressed)", "clean_site's_Voronoi_volume_percent_over_the_crystal's": -0.1, "electron's_potential_energy_at_the_clean_site_over_the_far_atoms'_eV": 0.77, "nearest_atoms": "2 Ga at 1.92 Å", "host_atoms_that_moved_over_0.3_bonds": 0, "Lowdin_charge_e": -0.44, "moment_added_to_the_cell_muB": 0.0, "charge_correction_eV": 0.07, "atoms": ["F 0.00 0.00 0.00", "Ga 1.69 -0.90 0.00", "Ga -1.69 -0.90 0.00", "P 2.97 0.98 0.00", "P -2.97 0.98 0.00", "P 1.76 -2.05 1.98", "P 1.76 -2.05 -1.98", "P -1.76 -2.05 1.98", "P -1.76 -2.05 -1.98", "Ga 2.36 2.25 1.94", "Ga 2.36 2.25 -1.94", "Ga -2.37 2.25 1.94", "Ga -2.37 2.25 -1.94", "P 0.00 3.39 1.92", "P 0.00 3.39 -1.92", "Ga 0.00 -3.50 1.90", "Ga 0.00 -3.50 -1.90", "Ga 1.21 -0.75 3.89", "Ga 1.21 -0.75 -3.89", "Ga -1.21 -0.75 3.89", "Ga -1.21 -0.75 -3.89"]}, "in_the_perfect_crystal": {"nearest_atoms": "4 Ga + 6 P at 2.26–2.81 Å", "host_atoms_that_moved_over_0.3_bonds": 0, "Lowdin_charge_e": -0.51, "moment_added_to_the_cell_muB": 0.0, "charge_correction_eV": 0.07, "atoms": ["F 0.00 0.00 0.00", "Ga 0.00 2.26 0.00", "Ga -2.13 -0.76 0.00", "Ga 1.07 -0.76 -1.84", "Ga 1.07 -0.76 1.85", "P 1.15 1.62 -1.98", "P -1.14 -1.62 -1.98", "P -2.29 1.62 0.00", "P 1.15 1.62 1.98", "P -1.14 -1.62 1.98", "P 2.29 -1.62 0.00"]}}, "notes_on_the_results": {"doubts": ["So whatever happens over about 5 Å from a core may owe more to the cell than to a lone dislocation."]}, "run_times": ["r²SCAN relaxation of the host alone in the dipole's cell, with a search for lower electronic states, in our DFT code (560 atoms): 37 s on one H200.", "a search of a defect's sites and shapes, with the learned potential PET-MAD, 2 runs (560 to 576 atoms): 433 to 586 s each on 16 vCPUs (AMD EPYC 9755).", "r²SCAN relaxation of the defect in the dipole's cell, with a search for lower electronic states, in our DFT code, 14 runs (561 atoms): 40 to 107 s each on one H100.", "relaxations with a learned potential, and not DFT, 11 runs (561 to 577 atoms): 9 to 26 s each on one shared H100.", "HSE06 single point of the defect in the dipole's cell, with a search for lower electronic states, in our DFT code, 3 runs (561 atoms): 87 to 91 s each on one H100.", "HSE06 single point of the host alone in the dipole's cell, with a search for lower electronic states, in our DFT code (560 atoms): 84 s on one H200.", "r²SCAN relaxation of carriers that the clean core traps, in the dipole's cell, with a search for lower electronic states, in our DFT code (560 atoms): 41 s on one H200.", "HSE06 single point of carriers that the clean core traps, in the dipole's cell, with a search for lower electronic states, in our DFT code (560 atoms): 81 s on one H100.", "r²SCAN relaxation of carriers that the clean core traps, in the dipole's cell, with a search for lower electronic states, in our DFT code (560 atoms): 63 s on one H100.", "dielectric-dependent r²SCAN hybrid single point of the defect in the dipole's cell, with a search for lower electronic states, in our DFT code (561 atoms): 114 s on one H100.", "dielectric-dependent r²SCAN hybrid single point of the host alone in the dipole's cell, with a search for lower electronic states, in our DFT code (560 atoms): 104 s on one H200.", "r²SCAN relaxation of the host alone in the perfect supercell, with a search for lower electronic states, in our DFT code (576 atoms): 35 s on one H200.", "r²SCAN relaxation of the defect in the perfect supercell, with a search for lower electronic states, in our DFT code, 12 runs (577 atoms): 40 to 132 s each on one H100.", "HSE06 single point of the defect in the perfect supercell, with a search for lower electronic states, in our DFT code, 2 runs (577 atoms): 93 to 105 s each on one H100.", "HSE06 single point of the host alone in the perfect supercell, with a search for lower electronic states, in our DFT code (576 atoms): 79 s on one H200.", "dielectric-dependent r²SCAN hybrid single point of the defect in the perfect supercell, with a search for lower electronic states, in our DFT code (577 atoms): 122 s on one H100.", "dielectric-dependent r²SCAN hybrid single point of the host alone in the perfect supercell, with a search for lower electronic states, in our DFT code (576 atoms): 112 s on one H200."]}